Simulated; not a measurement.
{"formula": "CaSnV2O8", "space_group": "C2/m", "property": "Mössbauer parameters", "of": {"nucleus": "119Sn"}, "method": {"name": "r²SCAN", "program": "dft", "known_error": "In our tests its isomer shifts missed 27 measured ones by 0.12 mm/s on average, and its splittings were typically a quarter off, and too large for tin(II)."}, "notes": ["The parameters are for atoms at rest. Velocities are for the γ ray of 23.87 keV. The splitting has the sign of eQVzz, for the excited level's tabulated quadrupole moment Q of −132 mb (Stone, IAEA, INDC(NDS)-0833, 2021).", "The isomer shift is against CaSnO₃ or SnO₂, from the density at the nucleus by a straight line that is fitted to the measured shifts of 27 sites. How well it ranks similar crystals hasn't been tested.", "Spin–orbit coupling is left out, which can move the gradients at and beside Sn. In our tests it moved some heavy elements' by next to nothing, and Bi's in Bi₂Se₃ by over half.", "The remaining notes are on the crystal's structure and ground state.", "In our tests on thirteen oxides of pentavalent V, the gap in r²SCAN was from 13% narrower than the measured one to 30% wider, and more often wider."], "structure": {"cell": {"a": 8.543, "b": 5.712, "c": 6.95, "beta": 90}, "sites": [["Ca", "2a", 0, 0, 0], ["Sn", "2c", 0, 0, 0.5], ["V", "4i", 0.3629, 0, 0.7299], ["O", "4i", 0.2358, 0, 0.5437], ["O", "4i", 0.2708, 0, 0.936], ["O", "8j", 0.0236, 0.2418, 0.2816]], "relaxed_in": "r²SCAN", "starting_structure": "a calculated one from the Open Quantum Materials Database"}, "values": {"sites": {"Sn": {"isomer_shift_mm_per_s": 0.0, "quadrupole_splitting_mm_per_s": -0.18, "Vzz_1e21_V_per_m2": 2.14, "asymmetry": 0.39, "Vzz_axis": "along b"}}}, "ground_state": {"method": "r²SCAN", "program": "dft", "energy_above_hull_meV_per_atom": 2, "magnetic_order": "none"}, "notes_on_the_results": {"notes": ["By Löwdin's projections, Sn's valence shell holds 0.79 s and 1.44 p electrons, of which the p orbital along the axis of Vzz holds 0.48 electrons, and the two across it 0.48 each on average. These counts move charge from anions to cations, so they compare only between sites with like neighbours, and to about 0.03 electron. In our tests an imbalance of under 0.2 electron followed the gradient poorly. In a few test crystals an s electron was worth about +3.6 mm/s of shift, and a p electron −0.4."]}, "run_times": {"this_property": ["r²SCAN single point with electric field gradients (12 atoms, 240 k-points): 22 s on 4 vCPUs (AMD EPYC).", "r²SCAN single point (12 atoms, 240 k-points): 27 s on 4 vCPUs (AMD EPYC).", "Together these used 3.3 vCPU-minutes."]}}